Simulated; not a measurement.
{"formula": "La4RuPt2", "space_group": "Pbam", "property": "Mössbauer parameters", "of": {"nucleus": "99Ru"}, "method": {"name": "r²SCAN", "program": "dft", "known_error": "In our tests its isomer shifts missed 11 measured ones by 0.06 mm/s on average, of a range of 1.9."}, "notes": ["The parameters are for atoms at rest. Velocities are for the γ ray of 89.4 keV. The coupling is eQVzz, for the excited level's tabulated quadrupole moment Q of +231 mb (Stone, IAEA, INDC(NDS)-0833, 2021).", "The isomer shift is against Ru metal, from the density at the nucleus by a straight line that is fitted to the measured shifts of 11 sites. Four of those are complex ions, which we calculated in salts of our own choice. We haven't compared this nucleus's calculated couplings with measured ones.", "Spin–orbit coupling is left out, which can move the gradients at and beside Pt. In our tests it moved some heavy elements' by next to nothing, and Bi's in Bi₂Se₃ by over half."], "structure": {"cell": {"a": 7.468, "b": 12.326, "c": 4.345}, "sites": [["La", "4g", 0.128, 0.2068, 0], ["La", "4h", 0.2442, 0.9549, 0.5], ["Ru", "2a", 0, 0, 0], ["Pt", "4h", 0.0914, 0.6879, 0.5]], "relaxed_in": "r²SCAN", "starting_structure": "a calculated one from the Alexandria database"}, "values": {"sites": {"Ru": {"isomer_shift_mm_per_s": 0.39, "quadrupole_coupling_mm_per_s": -0.4, "Vzz_1e21_V_per_m2": -5.11, "asymmetry": 0.71, "Vzz_axis": "at 77° to its shortest bond (to La)"}}}, "ground_state": {"method": "r²SCAN", "program": "dft", "energy_above_hull_meV_per_atom": 27, "magnetic_order": "none"}, "notes_on_the_results": {"notes": ["By Löwdin's projections, Ru's d orbitals hold 7.60 electrons, and dxy + dx²−y² − (dxz + dyz)/2 − dz² is −0.03, with z along the axis of Vzz. These counts move charge from anions to cations, so they compare only between sites with like neighbours, and to about 0.03 electron. A positive imbalance makes Vzz more positive, but uneven p orbitals, which aren't counted, often outweigh it."]}, "run_times": {"this_property": ["r²SCAN single point with electric field gradients, 2 runs (14 atoms): 16 s (240 k-points) and 24 s (504 k-points) on 16 vCPUs (AMD EPYC).", "r²SCAN single point (14 atoms, 240 k-points): 27 s on 16 vCPUs (AMD EPYC).", "Together these used 18 vCPU-minutes."]}}